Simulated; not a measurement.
{"film": "Ir", "face": "Ir(111)", "precursor": "Ir(MeCp)(cod)", "co_reactants": ["N2H4"], "abbreviations": {"MeCpH": "1-methylcyclopentadiene, C6H8", "MeCp": "methylcyclopentadienyl, C6H7", "cod": "1,5-cyclooctadiene, C8H12"}, "about": "A calculated cycle of thermal atomic layer deposition (ALD), in growth on one face of the film itself, so it says nothing of nucleation on another material. Its values are calculated, and use a measurement only where they say so. The precursor and the process may never have been tried, and volatility wasn't calculated. * marks an adsorbed species, (g) a gas and (s) a solid. Formulas show which atoms are joined, and no multiple bonds.", "caveat": "In rev-vdW-DF2's tests of this slab with Cl, CO and an adatom, a finer k-mesh than the energies' moved an energy of adsorption by up to 0.02 eV (1.0%), a wider cell (where the site was the same) by 0.05 eV (2.3%), and more held layers by 0.06 eV (2.9%), where the percentages are of those energies' mean size.", "series": ["Thermal ALD on Ir(111) with N2H4, in which the metal's precursor changes", "Thermal ALD on Ir(111) from Ir(MeCp)(cod), in which the co-reactant changes", "Thermal ALD from Ir(MeCp)(cod) and N2H4, in which the film or its face changes"], "conditions": "Ir(MeCp)(cod) at 10 Pa for 2 s, then N2H4 at 100 Pa for 10 s, each followed by 5 s in vacuum.", "method": {"slab": "The slab was cut from the crystal at rev-vdW-DF2's lattice (a = 3.859 Å), and is 11.1 Å thick, with its lowest 67% of atoms held.", "dft": "Plane-wave PAW DFT in our DFT code. Each adsorbed fragment and each step was calculated alone on a slab about 11 to 14 Å wide. Learned potentials proposed poses and paths, and rev-vdW-DF2 gave the structures and the adsorbates' harmonic vibrations. r²SCAN+rVV10, optB88-vdW and RPBE are single points on those. optB88-vdW is close kin to rev-vdW-DF2, so their agreement shows little. RPBE has no dispersion, and can leave a molecule unbound on those structures, which acts as a false barrier to its landing, so its kinetics means little for bulky precursors.", "network": "The steps were listed by rule: the loss of each ligand, the scissions of small fragments, chosen transfers of H and of ligands, and the ways to volatile products. A step outside that list may be faster. A metal complex or silane that any of our cycles doses is taken only in the pose in which it lands, even where a step makes it on the face. Some have a form that is lower by 0.2 to about 2 eV, so such a step can be far too slow. A larger ligand breaks down only by the one or two routes that a rough search with the learned potential PET-MAD found easiest, and takes H in one order. That choice matters: for one Ru precursor, adding other cycles' carbon fragments cut the growth 7 to 600 times, and the precursor's own deposition thousands of times.", "rates": "Harmonic transition-state theory, on the adsorbates' own modes less a saddle's lowest, with those under 50 cm⁻¹ raised to that, and ideal gases with their full entropy. There's no tunnelling, and equivalent paths count once. Diffusion and a molecule's landing in its adsorbed state are assumed to have no barrier. An atom joins or leaves a solid, with no barrier, as a bare adatom. On a flat face a lone one usually lies well above the solid, so the last ligand may leave more easily at a real step or island. A metal atom can also do so with one of the face's O, as at a kink, and in a further run with one halogen. Either can give etching, which may or may not be real. Where DFT's layers of a compound film's own elements, or of Al or Zn, gather into islands, atoms also pass straight between those and the solids, which can speed etching as well as growth, though a step's values are a lone adatom's. Other atoms first have to leave theirs.", "simulation": "Our own mean-field rate equations, with 15 sites a nm² and nothing fitted to measurements, ran from the clean face for up to 100 cycles. Residues can go on building up for thousands, so even a growth that isn't marked as still changing may later fall, or stop. By-products never return, one with a metal, Si or B but no C or H leaves no faster than its vapour pressure in that functional allows (where it isn't also a reactant, and the calculated solids and 100 Pa of O2 can make it up; RPBE's is often many powers of ten above the others', and can give false etching), and the face keeps its structure. In a cycle, residues stay on top and block the face, and a solid that their chemical potentials favour is only noted. The precursor was also run by itself, on the steps that all its cycles on this face share, and once more with its metal's carbides, nitrides, oxides and phosphides free to grow and one atomic layer of the film within reach. Any carbon of its own can also become graphite, with no barrier, in a third such run, and in no other. In those three its own O, and its N except on a nitride, are crowded as its other fragments are. No other solid has a surface of its own, so the model can miss the growth of an oxide that ends a real window. The cycles ended sooner only where they repeated exactly, or were very slow to integrate. Any others are marked as still changing if their deposit varied by over 5% plus 0.005 atoms a nm² in the last 30, unless they swing. A swing's mean can depend on the time steps. Bare foreign adatoms that are under 1e-20 a site name no solid, unless the face also holds islands of them, or bare carbon chains.", "crowding": "A fragment's binding weakens as in DFT's layers of it, or of one with the same two or more atoms other than H, and steeply beyond the densest, which a small cell can make too sharp for a large ligand. Any other, and NH3, is raised by the layer's spreading pressure times its van der Waals footprint, and if it's volatile by at most its binding. Any attraction in DFT's layers is left out, unless single atoms gather into islands. A gas with a calculated vapour pressure counts as volatile above 1e-4 Pa, a sharp switch that can itself start or stop the growth. Only this cycle's own layers lend their curves, so another cycle on this face may crowd the same fragment differently. A molecule that may lie on top of the layer takes almost no room, so one that evaporates slowly can pile up past a layer. A metal complex's saddle is raised as its reactants are, and any other by the mean of its two sides. There are no hydrogen bonds between unlike species, so NH3 and H2O are hindered too much. In 5678 of our rev-vdW-DF2 calculations of a fragment or a saddle in a layer of another, made after this rule was chosen, the mean rise was 0.52 eV, and 0.80 eV by this rule, whose mean error was 0.50 eV (77% of the rises' mean size). 40% of those layers were of O, CO, Cl or F, and 75% on pure metals. A full layer can jam, since a step's products need their whole size in it, which can give a false lack of growth. Growth can be very sensitive to those sizes: making one residue 7% smaller cut one cycle's a hundredfold, and giving fragments that differ only in H their own sizes, in place of one, moved some onsets by over 200 K, in several functionals alike. The model also assumes that H crowds only H, that bare metal atoms crowd only each other, that a co-reactant's own O, N, halogen, Si, B, Al or Zn species crowd only each other (but for O beside a halide or oxide precursor), and that all the rest crowd each other. In DFT's layers those groups do crowd each other. The assumption stands in for a real layer's defects and for reactions on top of it, so the groups' amounts can add up to more than a real face holds. One further run has a single group. Where a layer was calculated in two cells, and its lone fragment binds more strongly in the wider one than in the narrower, that gain counts as part of the crowding here, also for the fragments that take its curve, and so isn't in the printed steps."}, "checks_against_measurements": ["This model missed our pass mark against published processes (70% of each outcome right, and temperatures within 50 K, better than guessing their median and 75% in order). So did an earlier version, whose cases guided its changes. It ran at its own doses, on flat faces, and is fitted to no case, but wasn't built blind to any. Growth counted, self-limited or not, at any temperature that the paper tried, unless one foreign solid stayed favoured. The figures are rev-vdW-DF2's. Its new cases are too few for a pass. Of 6 processes that grew the metal, it grew it in 3, but all of those are just old cases with one more dose. In 6 that grew an oxide or a nitride, it grew no metal, but nothing else either. For 7 precursors, its temperatures of decomposition were a mean 219 K from the published ones (42% of the absolute temperature; +162 K with its sign), or 120 K (23%; +40 K) if their carbon can become graphite, against 85 K for guessing their median. Many of the published ones are only upper bounds, and one is disputed. On the old cases, which are no test of the changes, it grew the metal in 19 of the 24 that did (RPBE in 4, and rev-vdW-DF2 in 2 if every adsorbate crowds every other), and wrongly in 3 of the 11 that didn't. It was off by 78 K (16%; +58 K) in 18 lowest reported temperatures of growth, against 47 K for guessing, and by 267 K (50%; +255 K) in 8 of decomposition, or 126 K (24%; +37 K) with graphite, against 86 K. Temperatures outside 50 to 650 °C count as those ends, and without graphite 9 of the 15 precursors didn't decompose below 650 °C. Most of the processes that grew the metal burn the ligands of Ru, Rh or Ir, and none confirms the model's growth from a chloride, or of a silicide or an aluminide.", "Against the tabulated enthalpies of 26 whole reactions of 12 precursors (halides, carbonyls and RuO₄), for each molecule of precursor, the mean absolute error was 1.57 eV (47% of the mean size) in rev-vdW-DF2, 1.59 (47%) in r²SCAN+rVV10, 1.94 (57%) in optB88-vdW and 1.76 (52%) in RPBE. Every one was too far uphill in every method, so the methods' spread doesn't show this error. VASP repeated three of them in all but RPBE, and was a further 0.05 to 0.36 eV uphill (2% to 13% of the error). In rev-vdW-DF2, 93 differences between them of over 0.3 eV (5.1 on average) were 15% off, and 95% had the right sign. So rev-vdW-DF2 missed our pass mark (0.5 eV and 15%). For 3 that burn two precursors' ligands, the mean absolute error was 5.53 eV (8.9% of the mean size) in rev-vdW-DF2, 4.46 (7.1%) in r²SCAN+rVV10, 5.67 (9.1%) in optB88-vdW and 4.88 (7.8%) in RPBE. So rev-vdW-DF2 missed our pass mark (the same).", "Against 15 barriers of small molecules on Ru, Rh, Ir and NiAl, derived from measurements (three are those of functionals that match molecular beams, one of them RPBE), the mean absolute error was 0.41 eV (46% of the mean size) in rev-vdW-DF2, 0.50 (55%) in r²SCAN+rVV10, 0.35 (39%) in optB88-vdW and 0.16 (18%) in RPBE. On average rev-vdW-DF2 put the 7 from the gas 0.56 eV (77%) too low, the 5 splittings on the surface 0.29 eV (31%) too low and the 3 recombinations 0.28 eV (22%) too high. In rev-vdW-DF2, 29 differences between them of over 0.2 eV (0.87 on average) were 58% off, and 86% had the right sign. So rev-vdW-DF2 missed our pass mark (0.2 eV and 25%, with differences under 50% off and 85% right in sign). RPBE met it. Trends between faces are barely tested. No measured case had a halogen, a precursor or a large ligand, or was on Mo or a silicide.", "Against 9 binding energies of H, O and small molecules on Ru, Rh and Ir, derived from measurements, the mean absolute error was 0.33 eV (29% of the mean size) in rev-vdW-DF2, 0.49 (43%) in r²SCAN+rVV10, 0.33 (29%) in optB88-vdW and 0.29 (25%) in RPBE. In rev-vdW-DF2, all of them were too strong. RPBE's error is mostly that of NH₃ and two alkanes, which it binds too weakly or not at all. In rev-vdW-DF2, 7 differences between them of over 0.2 eV (0.61 on average) were 25% off, and 100% had the right sign. So rev-vdW-DF2 missed our pass mark (0.2 eV and 25%, with differences under 50% off and 85% right in sign). Trends between faces are barely tested. No measured case had a halogen, a precursor or a large ligand, or was on Mo or a compound."], "this_network": {"fragments": 81, "steps": {"with a saddle": 104, "with no saddle on their lowest proposed path": 1, "with an estimated top": 3}, "layers": 13}, "how_steps_are_given": "Each functional's list is the reaction energy and the barrier (electronic, in eV), and log10 of the rate constant per second at 200, 300 and 400 °C. All are for the bare face, and count from reactants that lie apart, so crowding changes them. A rate is the constant times each reactant's coverage, and a landing's is for one site at its dose's pressure. The bonds and the prefactor are rev-vdW-DF2's, and the prefactor goes with the electronic barrier at 300 °C. The lists of fastest steps rank only scissions, chosen transfers and desorption, and not additions or most other reverse steps, which may be faster.", "cycle": {"simulation": "rev-vdW-DF2's at 375 °C", "outcome": "self-limited growth", "its mean cycle's balance for each Ir atom, to two figures, without traces but with side reactions, which an endless supply of gas can make huge": "Ir(MeCp)(cod)(g) + 240000 N2H4(g) → Ir(s) + 13000 NHNH(g) + 14 HCN(g) + 440000 H2(g) + 220000 N2(g) + 26000 NH3(g)", "route": "One closed route along that cycle's net flows, for one unit of Ir. Others run beside it, so its net reaction needn't be the balance.", "net": {"reaction": "Ir(MeCp)(cod)(g) + 7 N2H4(g) → Ir(s) + 14 HCN(g) + 33/2 H2(g)", "electronic energy, and free energy at 200, 300 and 400 °C with each gas at 1 bar, in eV": {"rev-vdW-DF2": [16.88, -2.98, -6.18, -9.42], "r²SCAN+rVV10": [19.26, -0.61, -3.8, -7.04], "optB88-vdW": [15.4, -4.47, -7.67, -10.91], "RPBE": [13.87, -6.0, -9.2, -12.44]}, "agreement": "The functionals agree on the sign at 300 °C, where they differ by up to 5.40 eV, or 80% of its mean size.", "by_other_methods": {"about": "Enthalpy at 298 K, partly from measurement. The gases and the solid's free atoms are in each method, in Gaussians, with rev-vdW-DF2's vibrations. The atoms condense by their elements' measured enthalpies of sublimation (CRC Handbook, 2000), and a compound forms from its elements in rev-vdW-DF2. It has no spin–orbit coupling, whose lowering of a heavy atom would put deposition further downhill. No rate or simulation uses it. Against the tabulated enthalpies of 12 reductions of gaseous halides and oxides by H₂, the mean absolute error was 0.46 eV (20% of the mean size) in ωB97M-V, 0.55 (23%) in ωB97M(2) and 0.35 (15%) in CCSD(T). So ωB97M-V missed our pass mark (0.5 eV and 15%). On the 26 reactions by which the slabs' methods were checked, the mean absolute error was 0.72 eV (21% of the mean size) in ωB97M-V, 0.85 (25%) in ωB97M(2) and 0.32 (9.4%) in CCSD(T). On the 3 that burn ligands, the mean absolute error was 1.68 eV (2.7% of the mean size) in ωB97M-V, 1.68 (2.7%) in ωB97M(2) and 0.32 (2.1%) in CCSD(T) (on the 1 that gave a value). No scored case had Rh or Ir.", "enthalpy_at_25_°C_eV": {"CCSD(T)": 10.33, "ωB97M-V": 12.35, "ωB97M(2)": 11.75}}}, "doses": [{"dose": "Ir(MeCp)(cod)", "sum": "Ir(MeCp)(cod)(g) → Ir(s) + CCHCHCHC* + 9/4 CCHCHC* + 23/4 H2(g)", "steps": [{"step": "Ir(MeCp)(cod)(g) → Ir(MeCp)(cod)*", "rev-vdW-DF2": [-1.29, 0.0, 3.6, 3.6, 3.5], "r²SCAN+rVV10": [-1.65, 0.0, 3.6, 3.6, 3.5], "optB88-vdW": [-1.37, 0.0, 3.6, 3.6, 3.5], "RPBE": [0.44, 0.44, -6.0, -5.1, -4.5]}, {"step": "Ir(MeCp)(cod)* → Ir(cyclo[CCH2CH2CHCHCH2CH2CH])(MeCp)* + H*", "note": "Its lowest proposed path had no saddle. Any further barrier is the height of a pose on that path over the lowest one.", "rev-vdW-DF2": [-2.64, 10.0, 10.4, 10.7], "r²SCAN+rVV10": [-3.0, 0.13, 12.0, 12.0, 12.1], "optB88-vdW": [-2.48, 0.55, 7.5, 8.3, 8.9], "RPBE": [-1.18, 1.57, -3.4, -0.6, 1.3], "log10_prefactor": 13.1}, {"step": "Ir(cyclo[CCH2CH2CHCHCH2CH2CH])(MeCp)* → Ir(MeCp)* + cyclo[CCH2CH2CHCHCH2CH2CH]*", "note": "Its top isn't a converged saddle, but is held where a learned potential's was.", "rev-vdW-DF2": [0.08, 1.78, -4.5, -1.2, 1.1], "r²SCAN+rVV10": [0.06, 1.84, -5.1, -1.7, 0.7], "optB88-vdW": [0.09, 1.72, -3.8, -0.7, 1.6], "RPBE": [-0.41, 1.53, -1.9, 0.9, 2.9], "log10_prefactor": 14.4}, {"step": "cyclo[CCH2CH2CHCHCH2CH2CH]* → cyclo[CCH2CH2CHCCH2CH2CH]* + H*", "rev-vdW-DF2": [-0.47, 0.14, 12.6, 12.7, 12.7], "r²SCAN+rVV10": [-0.57, 0.07, 13.0, 13.1, 13.1], "optB88-vdW": [-0.37, 0.25, 11.4, 11.7, 11.8], "RPBE": [-0.28, 0.3, 10.9, 11.2, 11.5], "bonds_at_the_saddle": "C–H 1.40 Å", "log10_prefactor": 13.9}, {"step": "cyclo[CCH2CH2CHCCH2CH2CH]* → cyclo[CCH2CH2CHCCHCH2CH]* + H*", "rev-vdW-DF2": [-0.38, 0.32, 10.5, 11.0, 11.3], "r²SCAN+rVV10": [-0.43, 0.3, 10.7, 11.1, 11.4], "optB88-vdW": [-0.33, 0.41, 9.6, 10.2, 10.7], "RPBE": [-0.3, 0.4, 9.7, 10.3, 10.7], "bonds_at_the_saddle": "C–H 1.51 Å", "log10_prefactor": 13.8}, {"step": "cyclo[CCH2CH2CHCCHCH2CH]* → cyclo[CCCH2CH2CCHCH2CH]* + H*", "rev-vdW-DF2": [-0.29, 0.32, 10.6, 11.1, 11.4], "r²SCAN+rVV10": [-0.42, 0.21, 11.7, 12.0, 12.2], "optB88-vdW": [-0.24, 0.41, 9.7, 10.3, 10.8], "RPBE": [-0.27, 0.36, 10.2, 10.8, 11.2], "bonds_at_the_saddle": "C–H 1.46 Å", "log10_prefactor": 13.9}, {"step": "cyclo[CCCH2CH2CCHCH2CH]* → cyclo[CCCH2CH2CCCH2CH]* + H*", "rev-vdW-DF2": [-0.07, 0.69, 6.9, 8.0, 8.8], "r²SCAN+rVV10": [-0.18, 0.62, 7.6, 8.6, 9.3], "optB88-vdW": [-0.02, 0.77, 6.0, 7.3, 8.2], "RPBE": [-0.04, 0.74, 6.3, 7.5, 8.4], "bonds_at_the_saddle": "C–H 1.39 Å", "log10_prefactor": 14.0}, {"step": "cyclo[CCCH2CH2CCCH2CH]* → CCH2CH2CCCH2CHC*", "rev-vdW-DF2": [-0.8, 1.03, 2.8, 4.6, 5.9], "r²SCAN+rVV10": [-0.93, 1.01, 2.9, 4.7, 6.0], "optB88-vdW": [-0.78, 1.07, 2.3, 4.3, 5.6], "RPBE": [-0.93, 1.03, 2.8, 4.6, 5.9], "bonds_at_the_saddle": "C–C 1.93 Å", "log10_prefactor": 13.6}, {"step": "CCH2CH2CCCH2CHC* → CCH2CH2CCCHCHC* + H*", "rev-vdW-DF2": [0.07, 1.09, 3.6, 5.4, 6.6], "r²SCAN+rVV10": [0.11, 1.2, 2.4, 4.3, 5.7], "optB88-vdW": [0.02, 1.11, 3.4, 5.1, 6.4], "RPBE": [0.02, 1.12, 3.2, 5.0, 6.3], "bonds_at_the_saddle": "C–H 1.46 Å", "log10_prefactor": 14.9}, {"step": "CCH2CH2CCCHCHC* → CCH2CH2C* + CCHCHC*", "rev-vdW-DF2": [-0.35, 1.54, -2.4, 0.3, 2.3], "r²SCAN+rVV10": [-0.51, 1.61, -3.2, -0.3, 1.7], "optB88-vdW": [-0.17, 1.6, -3.1, -0.3, 1.8], "RPBE": [-0.23, 1.59, -3.0, -0.1, 1.9], "bonds_at_the_saddle": "C–C 1.94 Å", "log10_prefactor": 13.9}, {"step": "Ir(MeCp)* → Ir(cyclo[C(CH2)CHCHCHCH])* + H*", "rev-vdW-DF2": [0.12, 0.96, 3.4, 4.9, 6.0], "r²SCAN+rVV10": [0.01, 1.03, 2.7, 4.4, 5.5], "optB88-vdW": [0.18, 0.98, 3.2, 4.8, 5.9], "RPBE": [0.49, 1.1, 1.9, 3.7, 5.0], "bonds_at_the_saddle": "C–H 1.94 Å", "log10_prefactor": 13.4}, {"step": "Ir(cyclo[C(CH2)CHCHCHCH])* → Ir* + cyclo[C(CH2)CHCHCHCH]*", "rev-vdW-DF2": [0.07, 1.01, 1.9, 3.5, 4.7], "r²SCAN+rVV10": [0.05, 1.06, 1.4, 3.1, 4.4], "optB88-vdW": [0.14, 1.14, 0.5, 2.4, 3.8], "RPBE": [0.63, 1.66, -5.0, -2.1, -0.1], "bonds_at_the_saddle": "Ir–C 2.20 Å", "log10_prefactor": 12.5}, {"step": "cyclo[C(CH2)CHCHCHCH]* → cyclo[C(CH)CHCHCHCH]* + H*", "rev-vdW-DF2": [0.59, 1.1, 2.6, 4.4, 5.7], "r²SCAN+rVV10": [0.54, 1.11, 2.6, 4.4, 5.7], "optB88-vdW": [0.68, 1.21, 1.4, 3.4, 4.9], "RPBE": [0.67, 1.19, 1.7, 3.7, 5.1], "bonds_at_the_saddle": "C–H 1.51 Å", "log10_prefactor": 14.1}, {"step": "cyclo[C(CH)CHCHCHCH]* → cyclo[C(C)CHCHCHCH]* + H*", "rev-vdW-DF2": [0.02, 0.63, 7.7, 8.7, 9.4], "r²SCAN+rVV10": [-0.04, 0.61, 8.0, 8.9, 9.6], "optB88-vdW": [0.08, 0.71, 6.9, 8.0, 8.8], "RPBE": [0.07, 0.69, 7.1, 8.2, 9.0], "bonds_at_the_saddle": "C–H 1.49 Å", "log10_prefactor": 14.3}, {"step": "cyclo[C(C)CHCHCHCH]* → cyclo[C(C)CCHCHCH]* + H*", "rev-vdW-DF2": [0.34, 0.98, 4.6, 6.3, 7.4], "r²SCAN+rVV10": [0.34, 1.02, 4.2, 5.9, 7.1], "optB88-vdW": [0.28, 0.96, 4.9, 6.5, 7.6], "RPBE": [0.17, 0.84, 6.1, 7.5, 8.5], "bonds_at_the_saddle": "C–H 1.47 Å", "log10_prefactor": 14.9}, {"step": "cyclo[C(C)CCHCHCH]* → CCHCHCHCC*", "rev-vdW-DF2": [-0.29, 0.95, 4.1, 5.8, 7.0], "r²SCAN+rVV10": [-0.3, 1.03, 3.2, 5.1, 6.4], "optB88-vdW": [-0.37, 0.93, 4.3, 6.0, 7.2], "RPBE": [-0.51, 0.8, 5.7, 7.1, 8.2], "bonds_at_the_saddle": "C–C 1.96 Å", "log10_prefactor": 14.2}, {"step": "CCHCHCHCC* → CCHCHCHC* + C*", "rev-vdW-DF2": [-0.56, 0.9, 4.0, 5.6, 6.7], "r²SCAN+rVV10": [-0.75, 0.92, 3.8, 5.4, 6.6], "optB88-vdW": [-0.4, 1.0, 3.0, 4.8, 6.0], "RPBE": [-0.23, 1.04, 2.5, 4.4, 5.7], "bonds_at_the_saddle": "C–C 1.92 Å", "log10_prefactor": 13.5}, {"step": "CCH2CH2C* → CCH2CHC* + H*", "rev-vdW-DF2": [0.28, 0.99, 3.7, 5.4, 6.5], "r²SCAN+rVV10": [0.16, 0.93, 4.4, 5.9, 6.9], "optB88-vdW": [0.35, 1.08, 2.8, 4.6, 5.9], "RPBE": [0.43, 1.15, 2.1, 4.0, 5.3], "bonds_at_the_saddle": "C–H 1.63 Å", "log10_prefactor": 14.1}, {"step": "CCH2CHC* → CCHCHC* + H*", "rev-vdW-DF2": [-0.14, 0.8, 5.8, 7.1, 8.0], "r²SCAN+rVV10": [-0.23, 0.75, 6.4, 7.6, 8.4], "optB88-vdW": [-0.08, 0.9, 4.8, 6.2, 7.3], "RPBE": [-0.02, 0.93, 4.5, 6.0, 7.0], "bonds_at_the_saddle": "C–H 1.47 Å", "log10_prefactor": 14.1}, {"step": "C* + H* → CH*", "times": "1/2", "rev-vdW-DF2": [-0.47, 0.63, 6.5, 7.6, 8.4], "r²SCAN+rVV10": [-0.37, 0.68, 6.0, 7.2, 8.1], "optB88-vdW": [-0.5, 0.66, 6.2, 7.3, 8.2], "RPBE": [-0.54, 0.62, 6.6, 7.7, 8.5], "bonds_at_the_saddle": "C–H 1.53 Å", "log10_prefactor": 13.2}, {"step": "CH* + C* → CHC*", "times": "1/4", "rev-vdW-DF2": [0.72, 1.44, -2.3, 0.4, 2.3], "r²SCAN+rVV10": [0.79, 1.53, -3.2, -0.4, 1.6], "optB88-vdW": [0.68, 1.41, -2.0, 0.6, 2.5], "RPBE": [0.65, 1.41, -2.0, 0.7, 2.5], "bonds_at_the_saddle": "C–C 2.29 Å", "log10_prefactor": 13.0}, {"step": "CHC* + CH* → CHCHC*", "times": "1/4", "rev-vdW-DF2": [0.0, 1.27, -0.5, 1.8, 3.4], "r²SCAN+rVV10": [0.08, 1.4, -1.9, 0.7, 2.5], "optB88-vdW": [-0.05, 1.25, -0.3, 2.0, 3.6], "RPBE": [-0.01, 1.27, -0.6, 1.8, 3.4], "bonds_at_the_saddle": "C–C 2.00 Å", "log10_prefactor": 13.0}, {"step": "CHCHC* + C* → CCHCHC*", "times": "1/4", "rev-vdW-DF2": [-0.53, 1.12, 1.2, 3.2, 4.7], "r²SCAN+rVV10": [-0.42, 1.27, -0.4, 1.9, 3.6], "optB88-vdW": [-0.54, 1.12, 1.2, 3.3, 4.7], "RPBE": [-0.57, 1.12, 1.2, 3.3, 4.7], "bonds_at_the_saddle": "C–C 2.13 Å", "log10_prefactor": 13.1}, {"step": "2 H* → H2*", "times": "23/4", "rev-vdW-DF2": [0.96, 1.01, 4.0, 6.0, 7.3], "r²SCAN+rVV10": [1.18, 1.19, 2.2, 4.4, 6.0], "optB88-vdW": [0.88, 0.95, 4.7, 6.5, 7.8], "RPBE": [0.77, 0.93, 4.9, 6.7, 7.9], "bonds_at_the_saddle": "H–H 0.76 Å", "log10_prefactor": 14.9}, {"step": "H2* → H2(g)", "times": "23/4", "rev-vdW-DF2": [0.05, 0.05, 11.1, 11.0, 11.0], "r²SCAN+rVV10": [0.06, 0.06, 11.0, 10.9, 10.9], "optB88-vdW": [0.06, 0.06, 11.0, 10.9, 10.9], "RPBE": [-0.02, 0.0, 11.8, 11.6, 11.5], "log10_prefactor": 11.4}, {"step": "Ir* → Ir(s)", "reaction_energy_eV": {"rev-vdW-DF2": -1.83, "r²SCAN+rVV10": -1.93, "optB88-vdW": -1.73, "RPBE": -1.72}}]}, {"dose": "N2H4", "sum": "CCHCHCHC* + 9/4 CCHCHC* + 7 N2H4(g) → 14 HCN(g) + 43/4 H2(g)", "steps": [{"step": "CCHCHCHC* → CHCHCHC* + C*", "rev-vdW-DF2": [0.59, 1.66, -4.9, -1.9, 0.2], "r²SCAN+rVV10": [0.45, 1.64, -4.8, -1.8, 0.3], "optB88-vdW": [0.71, 1.67, -5.1, -2.1, 0.1], "RPBE": [0.73, 1.72, -5.6, -2.5, -0.3], "bonds_at_the_saddle": "C–C 2.58 Å", "log10_prefactor": 12.6}, {"step": "CHCHCHC* → CHCHC* + CH*", "rev-vdW-DF2": [-0.22, 0.89, 4.4, 6.0, 7.1], "r²SCAN+rVV10": [-0.3, 0.92, 4.0, 5.7, 6.8], "optB88-vdW": [-0.18, 0.94, 3.8, 5.5, 6.7], "RPBE": [-0.19, 0.93, 3.9, 5.6, 6.7], "bonds_at_the_saddle": "C–C 1.95 Å", "log10_prefactor": 13.7}, {"step": "CCHCHC* → CHCHC* + C*", "times": "9/4", "rev-vdW-DF2": [0.53, 1.65, -3.9, -0.9, 1.2], "r²SCAN+rVV10": [0.42, 1.69, -4.3, -1.3, 0.9], "optB88-vdW": [0.54, 1.65, -4.0, -0.9, 1.2], "RPBE": [0.57, 1.69, -4.3, -1.2, 0.9], "bonds_at_the_saddle": "C–C 2.13 Å", "log10_prefactor": 13.6}, {"step": "N2H4(g) → N2H4*", "times": "7", "rev-vdW-DF2": [-1.73, 0.0, 5.2, 5.1, 5.1], "r²SCAN+rVV10": [-1.99, 0.0, 5.2, 5.1, 5.1], "optB88-vdW": [-1.65, 0.0, 5.2, 5.1, 5.1], "RPBE": [-0.74, 0.0, 5.2, 5.1, 5.1]}, {"step": "CHCHC* → CHC* + CH*", "times": "13/4", "rev-vdW-DF2": [0.0, 1.27, 0.6, 2.9, 4.5], "r²SCAN+rVV10": [-0.08, 1.32, 0.2, 2.5, 4.1], "optB88-vdW": [0.05, 1.3, 0.4, 2.7, 4.3], "RPBE": [0.01, 1.29, 0.5, 2.8, 4.4], "bonds_at_the_saddle": "C–C 2.00 Å", "log10_prefactor": 14.1}, {"step": "N2H4* → NH2NH* + H*", "times": "7", "rev-vdW-DF2": [-0.33, 0.69, 7.1, 8.1, 8.8], "r²SCAN+rVV10": [-0.4, 0.74, 6.6, 7.7, 8.4], "optB88-vdW": [-0.3, 0.71, 6.9, 7.9, 8.6], "RPBE": [-0.24, 0.72, 6.8, 7.8, 8.5], "bonds_at_the_saddle": "N–H 1.47 Å", "log10_prefactor": 14.1}, {"step": "NH2NH* → NH2* + NH*", "times": "7", "rev-vdW-DF2": [-1.06, 0.65, 7.7, 8.7, 9.5], "r²SCAN+rVV10": [-1.12, 0.77, 6.4, 7.7, 8.6], "optB88-vdW": [-1.07, 0.61, 8.1, 9.1, 9.8], "RPBE": [-1.03, 0.63, 7.9, 8.9, 9.7], "bonds_at_the_saddle": "N–N 2.04 Å", "log10_prefactor": 14.5}, {"step": "CHC* → CH* + C*", "times": "13/4", "rev-vdW-DF2": [-0.72, 0.72, 5.1, 6.4, 7.3], "r²SCAN+rVV10": [-0.79, 0.73, 5.1, 6.4, 7.3], "optB88-vdW": [-0.68, 0.74, 5.0, 6.3, 7.2], "RPBE": [-0.65, 0.76, 4.8, 6.1, 7.1], "bonds_at_the_saddle": "C–C 2.29 Å", "log10_prefactor": 12.8}, {"step": "NH2* → NH* + H*", "times": "7", "rev-vdW-DF2": [-0.21, 1.04, 3.8, 5.5, 6.6], "r²SCAN+rVV10": [-0.25, 1.05, 3.7, 5.4, 6.6], "optB88-vdW": [-0.19, 1.1, 3.2, 5.0, 6.2], "RPBE": [-0.15, 1.13, 2.9, 4.7, 6.0], "bonds_at_the_saddle": "N–H 1.36 Å", "log10_prefactor": 14.6}, {"step": "CH* → C* + H*", "times": "15/2", "rev-vdW-DF2": [0.47, 1.1, 2.6, 4.5, 5.8], "r²SCAN+rVV10": [0.37, 1.05, 3.2, 4.9, 6.2], "optB88-vdW": [0.5, 1.17, 1.9, 3.9, 5.3], "RPBE": [0.54, 1.17, 1.9, 3.9, 5.3], "bonds_at_the_saddle": "C–H 1.53 Å", "log10_prefactor": 14.2}, {"step": "NH* → H* + N*", "times": "14", "rev-vdW-DF2": [0.21, 1.19, 2.1, 4.1, 5.5], "r²SCAN+rVV10": [0.14, 1.21, 2.0, 4.0, 5.4], "optB88-vdW": [0.23, 1.24, 1.6, 3.7, 5.1], "RPBE": [0.23, 1.2, 2.1, 4.1, 5.5], "bonds_at_the_saddle": "N–H 1.41 Å", "log10_prefactor": 14.6}, {"step": "C* + N* → CN*", "times": "14", "rev-vdW-DF2": [0.52, 2.03, -7.8, -4.0, -1.4], "r²SCAN+rVV10": [0.6, 2.18, -9.3, -5.3, -2.5], "optB88-vdW": [0.37, 2.03, -7.7, -4.0, -1.4], "RPBE": [0.28, 1.96, -7.0, -3.4, -0.8], "bonds_at_the_saddle": "C–N 1.79 Å", "log10_prefactor": 13.8}, {"step": "CN* + H* → HCN*", "times": "14", "rev-vdW-DF2": [-0.1, 0.95, 2.7, 4.4, 5.6], "r²SCAN+rVV10": [0.01, 1.07, 1.4, 3.3, 4.7], "optB88-vdW": [-0.05, 1.04, 1.8, 3.6, 4.9], "RPBE": [-0.02, 1.02, 2.0, 3.8, 5.1], "bonds_at_the_saddle": "C–H 1.32 Å", "log10_prefactor": 12.8}, {"step": "HCN* → HCN(g)", "times": "14", "rev-vdW-DF2": [1.42, 1.42, 2.4, 5.0, 6.7], "r²SCAN+rVV10": [1.67, 1.67, -0.2, 2.8, 4.9], "optB88-vdW": [1.27, 1.27, 3.9, 6.2, 7.8], "RPBE": [0.67, 0.67, 10.3, 11.5, 12.3], "log10_prefactor": 17.4}, {"step": "2 H* → H2*", "times": "43/4", "values": "as above"}, {"step": "H2* → H2(g)", "times": "43/4", "values": "as above"}]}]}, "competing_reactions": {"fastest_steps_of_each_reactant_and_ligand": {"Ir(MeCp)(cod)*": [{"step": "Ir(MeCp)(cod)* → Ir(cyclo[CCH2CH2CHCHCH2CH2CH])(MeCp)* + H*", "values": "as above"}, {"step": "Ir(MeCp)(cod)* → Ir(cyclo[C(CH2)CHCHCHCH])(cod)* + H*", "rev-vdW-DF2": [-2.85, 0.61, 6.8, 7.9, 8.7], "r²SCAN+rVV10": [-3.22, 0.57, 7.2, 8.2, 8.9], "optB88-vdW": [-2.68, 0.7, 5.8, 7.1, 8.0], "RPBE": [-1.47, 0.61, 6.7, 7.9, 8.6], "bonds_at_the_saddle": "C–H 1.43 Å", "log10_prefactor": 13.2}, {"step": "Ir(MeCp)(cod)* → Ir(MeCp)(cod)(g)", "rev-vdW-DF2": [1.29, 1.29, 4.1, 6.5, 8.2], "r²SCAN+rVV10": [1.65, 1.65, 0.3, 3.4, 5.6], "optB88-vdW": [1.37, 1.37, 3.3, 5.9, 7.6], "RPBE": [-0.44, 0.0, 13.0, 13.1, 13.1], "log10_prefactor": 17.9}], "N2H4*": [{"step": "N2H4* → 2 NH2*", "rev-vdW-DF2": [-1.17, 0.23, 11.1, 11.4, 11.6], "r²SCAN+rVV10": [-1.27, 0.32, 10.1, 10.6, 10.9], "optB88-vdW": [-1.18, 0.18, 11.5, 11.8, 12.0], "RPBE": [-1.12, 0.2, 11.4, 11.6, 11.8], "bonds_at_the_saddle": "N–N 1.89 Å", "log10_prefactor": 13.4}, {"step": "N2H4* → NH2NH* + H*", "values": "as above"}, {"step": "N2H4* → N2H4(g)", "rev-vdW-DF2": [1.73, 1.73, -0.2, 2.8, 4.9], "r²SCAN+rVV10": [1.99, 1.99, -3.1, 0.4, 2.9], "optB88-vdW": [1.65, 1.65, 0.6, 3.5, 5.4], "RPBE": [0.74, 0.74, 10.3, 11.4, 12.2], "log10_prefactor": 18.0}], "(MeCp)*": [{"step": "(MeCp)* → cyclo[C(CH2)CHCHCHCH]* + H*", "rev-vdW-DF2": [-0.49, 0.51, 9.1, 9.9, 10.4], "r²SCAN+rVV10": [-0.62, 0.43, 9.9, 10.5, 11.0], "optB88-vdW": [-0.43, 0.61, 8.0, 9.0, 9.6], "RPBE": [-0.32, 0.66, 7.5, 8.5, 9.3], "bonds_at_the_saddle": "C–H 1.38 Å", "log10_prefactor": 14.3}], "cod*": [{"step": "cod* → cyclo[CCH2CH2CHCHCH2CH2CH]* + H*", "rev-vdW-DF2": [-0.43, 0.13, 12.6, 12.6, 12.6], "r²SCAN+rVV10": [-0.46, 0.09, 13.0, 12.9, 12.9], "optB88-vdW": [-0.35, 0.25, 11.3, 11.5, 11.7], "RPBE": [-0.35, 0.22, 11.5, 11.8, 11.9], "bonds_at_the_saddle": "C–H 1.46 Å", "log10_prefactor": 13.7}, {"step": "cod* → cod(g)", "rev-vdW-DF2": [2.07, 2.07, -2.9, 0.9, 3.6], "r²SCAN+rVV10": [2.54, 2.54, -7.9, -3.2, 0.1], "optB88-vdW": [1.95, 1.95, -1.6, 2.0, 4.5], "RPBE": [-0.05, 0.0, 13.0, 13.1, 13.1], "log10_prefactor": 19.2}]}, "the_precursor_alone": {"about": "One dose and purge of the precursor on the clean face at 400 °C, in rev-vdW-DF2's simulation.", "gases_given_off_less_taken_up_per_nm2": {"H2(g)": 7.5, "Ir(MeCp)(cod)(g)": -1.3, "cyclo[C(CH2)CHCHCHCH](g)": 0.049}, "left_on_each_nm2": {"CCHCHC*": 2.9, "CCHCHCHC*": 1.3}, "one_of_its_routes": "Ir(MeCp)(cod)(g) → Ir(s) + CCHCHCHC* + 9/4 CCHCHC* + 23/4 H2(g)", "steps": [{"step": "Ir(MeCp)(cod)(g) → Ir(MeCp)(cod)*", "values": "as above"}, {"step": "Ir(MeCp)(cod)* → Ir(cyclo[CCH2CH2CHCHCH2CH2CH])(MeCp)* + H*", "values": "as above"}, {"step": "Ir(cyclo[CCH2CH2CHCHCH2CH2CH])(MeCp)* → Ir(MeCp)* + cyclo[CCH2CH2CHCHCH2CH2CH]*", "values": "as above"}, {"step": "cyclo[CCH2CH2CHCHCH2CH2CH]* → cyclo[CCH2CH2CHCCH2CH2CH]* + H*", "values": "as above"}, {"step": "cyclo[CCH2CH2CHCCH2CH2CH]* → cyclo[CCH2CH2CHCCHCH2CH]* + H*", "values": "as above"}, {"step": "cyclo[CCH2CH2CHCCHCH2CH]* → cyclo[CCCH2CH2CCHCH2CH]* + H*", "values": "as above"}, {"step": "cyclo[CCCH2CH2CCHCH2CH]* → cyclo[CCCH2CH2CCCH2CH]* + H*", "values": "as above"}, {"step": "cyclo[CCCH2CH2CCCH2CH]* → CCH2CH2CCCH2CHC*", "values": "as above"}, {"step": "CCH2CH2CCCH2CHC* → CCH2CH2CCCHCHC* + H*", "values": "as above"}, {"step": "CCH2CH2CCCHCHC* → CCH2CH2C* + CCHCHC*", "values": "as above"}, {"step": "Ir(MeCp)* → Ir(cyclo[C(CH2)CHCHCHCH])* + H*", "values": "as above"}, {"step": "Ir(cyclo[C(CH2)CHCHCHCH])* → Ir* + cyclo[C(CH2)CHCHCHCH]*", "values": "as above"}, {"step": "cyclo[C(CH2)CHCHCHCH]* → cyclo[C(CH)CHCHCHCH]* + H*", "values": "as above"}, {"step": "cyclo[C(CH)CHCHCHCH]* → cyclo[C(C)CHCHCHCH]* + H*", "values": "as above"}, {"step": "cyclo[C(C)CHCHCHCH]* → cyclo[C(C)CCHCHCH]* + H*", "values": "as above"}, {"step": "cyclo[C(C)CCHCHCH]* → CCHCHCHCC*", "values": "as above"}, {"step": "CCHCHCHCC* → CCHCHCHC* + C*", "values": "as above"}, {"step": "CCH2CH2C* → CCH2CHC* + H*", "values": "as above"}, {"step": "CCH2CHC* → CCHCHC* + H*", "values": "as above"}, {"step": "C* + H* → CH*", "times": "1/2", "values": "as above"}, {"step": "CH* + C* → CHC*", "times": "1/4", "values": "as above"}, {"step": "CHC* + CH* → CHCHC*", "times": "1/4", "values": "as above"}, {"step": "CHCHC* + C* → CCHCHC*", "times": "1/4", "values": "as above"}, {"step": "2 H* → H2*", "times": "23/4", "values": "as above"}, {"step": "H2* → H2(g)", "times": "23/4", "values": "as above"}, {"step": "Ir* → Ir(s)", "values": "as above"}]}, "by_thermodynamics": {"about": "Each reactant's most favourable overall reaction by itself or with the film, whatever its rate, among the calculated solids and this network's gases, by rev-vdW-DF2's free energy at 300 °C.", "Ir(MeCp)(cod)": {"reaction": "Ir(MeCp)(cod)(g) → Ir(s) + 37/4 C(s) + 19/4 CH4(g)", "electronic energy, and free energy at 200, 300 and 400 °C with each gas at 1 bar, in eV": {"rev-vdW-DF2": [-5.68, -8.34, -8.84, -9.31], "r²SCAN+rVV10": [-5.86, -8.53, -9.02, -9.5], "optB88-vdW": [-5.87, -8.53, -9.03, -9.5], "RPBE": [-5.0, -7.67, -8.16, -8.64]}, "agreement": "The functionals agree on the sign at 300 °C, where they differ by up to 0.87 eV, or 10% of its mean size."}, "N2H4": {"reaction": "N2H4(g) → 2 H2(g) + N2(g)", "electronic energy, and free energy at 200, 300 and 400 °C with each gas at 1 bar, in eV": {"rev-vdW-DF2": [-0.21, -1.88, -2.13, -2.38], "r²SCAN+rVV10": [-0.06, -1.73, -1.98, -2.23], "optB88-vdW": [-0.34, -2.0, -2.25, -2.51], "RPBE": [-0.4, -2.07, -2.32, -2.57]}, "agreement": "The functionals agree on the sign at 300 °C, where they differ by up to 0.34 eV, or 16% of its mean size."}}, "decomposition_in_the_gas": {"method": "Single points in Gaussian bases in our DFT code, on PBE0-D3(BJ) structures, for the single steps that a search with the learned potential OrbMol-v2 found likeliest. Saddles have transition-state theory's rates, and bonds that break without one a ceiling, from rejoining at every collision. The rates are for 10 Pa of the vapour in 100 Pa of N2, and are forward ones alone, so less is lost where the products rejoin. Surfaces, chains and routes of several steps aren't counted, and can be far faster. Against 5 measured rates of silanes' and aluminium alkyls' eliminations at high pressure, the rates were off by a mean factor of 18.1 in ωB97M-V, 19.8 in PBE0-D3(BJ) and 86.0 in r²SCAN-D4. As free-energy barriers, in ωB97M-V, 8 differences between them of over 0.2 eV (0.68 on average) were 29% off, and 100% had the right sign. So ωB97M-V missed our pass mark (tenfold, with differences under 50% off and 85% right in sign). No transition metal's rate was checked, nor the slowing at low pressure. These rates aren't in the simulation.", "Ir(MeCp)(cod)": {"fastest_at_400_°C": "Ir(MeCp)(cod) → Ir(cyclo[CH2CH2CHCHCH2CHCHCH])(MeCp) + H", "doubts": ["A cyclic diene can pass its hydrogens to the metal and on to another ligand, or lose them as H2, in several steps, which the total lacks."], "log10 of a ceiling on the calculated channels' forward rate per second at 200, 300 and 400 °C": {"ωB97M-V": [-23.8, -17.2, -12.4], "PBE0-D3(BJ)": [-21.4, -15.3, -10.9], "r²SCAN-D4": [-20.0, -14.2, -10.0], "ωB97M(2)": [-23.6, -16.8, -12.2]}}, "N2H4": {"fastest_at_400_°C": "N2H4 → 2 NH2", "doubts": ["The total lacks N2H4 → NHNH + H2, which has no rate but may be faster."], "log10 of a ceiling on the calculated channels' forward rate per second at 200, 300 and 400 °C": {"ωB97M-V": [-16.7, -11.6, -8.0], "PBE0-D3(BJ)": [-16.1, -11.1, -7.6], "r²SCAN-D4": [-13.5, -9.0, -5.9], "ωB97M(2)": [-16.8, -11.7, -8.1], "CCSD(T)": [-15.6, -10.7, -7.3]}}}}, "simulated_growth": {"about": "Simulated every 25 °C. Growth is the metal's atoms a nm² in the last cycle, and counts from 0.15. It's unlimited, as in chemical vapour deposition, if it's over 30 or if a dose of the precursor by itself still deposits over a quarter as much after 200 to 1,900 s of it, on the shared steps, which lack any traps or routes that this cycle's add. That deposit may then still be changing, by tenfold or more. What one reactant deposits otherwise is named at about that share, and etching is a net loss of the metal. Such rates assume an endless supply of gas. Self-limited growth needn't be saturated, since the cycle may clear the residues that stop a reactant by itself. A window is where growth is self-limited, the metal's share of the deposit is within 9 at.% of the film's, the precursor doesn't go on depositing with its residues, and no foreign solid is named. One is named only if it's favoured at the end of every dose (in unlimited growth, of the precursor's), among the elements and the incomplete set of compounds, nearly all binary, that were calculated. The face also has to hold over one atom a nm² of each of its foreign elements, even if only in whole ligands, so a solid may be favoured within a window too. Of several, the one that gains most for each of its atoms is named, though another may be more stable. Where the cycles swing, and no solid passes that test in all of them, one that passes it in over half of them is named. Wherever growth passed those tests as self-limited, up to five cycles were also run with the precursor's dose 100 times as long, and likewise with that of any co-reactant with Al or Zn. The precursor's part of a deposit is its metal, and that co-reactant's is all the rest. Unless that part was then under 4.5 atoms a nm², or under 7.5 times the usual growth, whole runs followed with the dose 10 and 100 times as long, and one that swings gives its mean. A rise from one length to the next is steep if each usual dose's length adds over 0.15 atoms a nm², and over a quarter of the usual growth. Growth doesn't count as self-limited where that part passes 45 atoms a nm² (80 for the precursor on a metal, with a co-reactant of Si or B, or with one of Al or Zn where the precursor alone deposits under 0.15) with or after a steep rise, even if it then levels off. Where the hundredfold dose gave under 45, but over 13.5 and over 22.5 times the usual growth, a dose 1,000 times as long was run too, which counts only if its own rise is steep. All those runs start from the clean face, which a longer dose can poison sooner, so a rise can be missed. The amounts are given up to 400 °C, and not for the further runs. All four functionals put every checked deposition from a halide, a carbonyl or RuO4 too far uphill, by about half of its enthalpy's mean size, so a lack of growth, or etching, may be false even where they agree.", "doubt": "The precursor's carbon has no sink in the model's main runs, so any that stays shuts the face, and limits the growth by assumption. A lack of deposition by the precursor alone, or a window's upper end, is therefore no sign that it's stable. In the other limit, if its carbon can also become graphite with no barrier, which may be too easy, the precursor alone first goes on depositing at 400 °C in rev-vdW-DF2. Only bare C atoms and chains become graphite, so any other fragments can jam the face, and delay that by over 100 K. At 375 to 400 °C in rev-vdW-DF2; 400 °C in r²SCAN+rVV10; 400 °C in optB88-vdW the cycles don't settle, but swing, and their mean is given. Such swings need the model's uniform layer, and may not be real. Near or below the simulated amounts of NH*, DFT's layers rebuild the face or react, so their saturation is unsure, and a real face may go on reacting. Whether rev-vdW-DF2 has a window rests on which adsorbates are assumed to crowd each other.", "rev-vdW-DF2": {"outcomes": {"50 °C": "no growth of Ir", "75 to 350 °C": "no growth of Ir, with solid C favoured", "375 °C": "self-limited growth", "400 to 425 °C": "self-limited growth, with solid C favoured", "450 to 650 °C": "self-limited growth"}, "°C": [100, 150, 200, 250, 300, 350, 400], "Ir in a cycle": [0, 0, 0, 0, 0, 0, 0.27], "Ir from the precursor alone, with no sink for its carbon": [0, 0, 0, 0.013, 0, 0, 0], "Ir from the precursor alone, if its residues can form solids, and its carbon graphite, with no barrier": [0, 0, 0, 0.013, 0, 0, 0.7], "where_the_layer_swings_from_cycle_to_cycle_so_that_the_last_ones'_mean_is_given": "375 to 450 °C", "C left in broken ligands by its first dose": [12, 12, 12, 12, 15, 18, 18], "at_350_°C_where_the_cycles_give_no_growth": {"left_on_each_nm2": {"N*": 5.2, "CCHCHC*": 2.8, "CCHCHCHC*": 1.4}, "most_limiting_step": "N2H4* → NH2NH* + H*, in the dose and purge of N2H4. Its barrier on the bare face is 0.69 eV. Made ten times faster both ways, it raises the growth a few cycles later from 0.001 to 0.006, the most of 49 tried that pile up no residue. Over the last 20 of 200 more cycles the mean growth is 0.0038 with that haste, and 0.00095 without."}}, "r²SCAN+rVV10": {"outcomes": {"50 to 100 °C": "no growth of Ir", "125 to 375 °C": "no growth of Ir, with solid C favoured", "400 °C": "self-limited growth, with solid C favoured", "425 to 650 °C": "self-limited growth"}, "°C": [100, 150, 200, 250, 300, 350, 400], "Ir in a cycle": [0, 0, 0, 0, 0, 0.0097, 0.35], "Ir from the precursor alone, with no sink for its carbon": [0, 0, 0, 0, 0, 0, 0], "Ir from the precursor alone, if its residues can form solids, and its carbon graphite, with no barrier": [0, 0, 0, 0.005, 0, 0, 0.67], "where_the_layer_swings_from_cycle_to_cycle_so_that_the_last_ones'_mean_is_given": "400 °C", "C left in broken ligands by its first dose": [12, 12, 12, 12, 13, 18, 18], "at_375_°C_where_the_cycles_give_no_growth": {"left_on_each_nm2": {"N*": 5.6, "CCHCHCHC*": 2.2, "CCHCHC*": 1.9, "CN*": 0.069}, "most_limiting_step": "C* + N* → CN*, in the dose and purge of N2H4. Its barrier on the bare face is 2.18 eV. Made ten times faster both ways, it raises the growth a few cycles later from 0.019 to 1.3, the most of 47 tried that pile up no residue. Over the last 20 of 200 more cycles the mean growth is 1.3 with that haste, and 0.017 without."}}, "optB88-vdW": {"outcomes": {"50 to 400 °C": "no growth of Ir, with solid C favoured", "425 °C": "self-limited growth, with solid C favoured", "450 to 650 °C": "self-limited growth"}, "°C": [100, 150, 200, 250, 300, 350, 400], "Ir in a cycle": [0, 0, 0, 0, 0, 0, 0.052], "Ir from the precursor alone, with no sink for its carbon": [0, 0, 0, 0.015, 0, 0, 0], "Ir from the precursor alone, if its residues can form solids, and its carbon graphite, with no barrier": [0, 0, 0, 0.017, 0, 0, 0], "where_the_layer_swings_from_cycle_to_cycle_so_that_the_last_ones'_mean_is_given": "400 to 425 °C", "C left in broken ligands by its first dose": [12, 12, 12, 13, 19, 20, 20], "at_400_°C_where_the_cycles_give_no_growth": {"left_on_each_nm2": {"N*": 4.2, "CCHCHC*": 2.1, "CCHCHCHC*": 1.7, "CCH2CH2CCCHCHC*": 0.19}}}, "RPBE": {"outcomes": {"50 to 650 °C": "no growth of Ir"}, "°C": [100, 150, 200, 250, 300, 350, 400], "Ir in a cycle": [0, 0, 0, 0, 0, 0, 0], "Ir from the precursor alone, with no sink for its carbon": [0, 0, 0, 0, 0, 0, 0], "Ir from the precursor alone, if its residues can form solids, and its carbon graphite, with no barrier": [0, 0, 0, 0, 0, 0, 0], "C left in broken ligands by its first dose": [0, 0, 0, 0, 0, 0, 0], "at_400_°C_where_the_cycles_give_no_growth": {"left_on_each_nm2": {"N*": 3.9}, "most_limiting_step": "Ir(MeCp)(cod)* → Ir(cyclo[C(CH2)CHCHCHCH])(cod)* + H*, in the dose and purge of Ir(MeCp)(cod). Its barrier on the bare face is 0.61 eV. Made ten times faster both ways, it raises the growth a few cycles later from 2.9e-08 to 2.9e-07, the most of 49 tried that pile up no residue. Over the last 20 of 200 more cycles the mean growth is 2.9e-07 with that haste, and 2.9e-08 without."}}, "rev-vdW-DF2, if every adsorbate crowds every other": {"50 to 100 °C": "no growth of Ir, with solid C favoured", "125 to 250 °C": "no growth of Ir", "275 to 475 °C": "no growth of Ir, with solid C favoured", "500 to 550 °C": "self-limited growth, with solid C favoured", "575 to 650 °C": "self-limited growth"}}, "one_simulated_cycle": {"about": "The mean of the last 28 of the 100 cycles, which swing, of rev-vdW-DF2's simulation at 375 °C, on each nm². Only the largest amounts are given.", "doses": [{"dose": "Ir(MeCp)(cod)", "gases_given_off_less_taken_up": {"H2(g)": 2.7, "Ir(MeCp)(cod)(g)": -0.5, "N2(g)": 0.066, "HCN(g)": 0.035}, "left_after_its_purge": {"N*": 4.2, "CCHCHC*": 2.7, "CCHCHCHC*": 1.5}}, {"dose": "N2H4", "gases_given_off_less_taken_up": {"H2(g)": 220000, "N2H4(g)": -120000, "N2(g)": 110000, "NH3(g)": 13000, "NHNH(g)": 6800, "HCN(g)": 7.0}, "left_after_its_purge": {"N*": 4.3, "CCHCHC*": 1.4, "CCHCHCHC*": 0.96, "C*": 0.72}}]}, "simulated_window_up_to_400_°C": {"rev-vdW-DF2": "375 °C", "r²SCAN+rVV10": "none", "optB88-vdW": "none", "RPBE": "none", "agreement": "The functionals disagree on whether there is one.", "rev-vdW-DF2, if every adsorbate crowds every other": "none", "what the precursor's own deposition leaves of each window if its carbon can also become graphite with no barrier": {"rev-vdW-DF2": "375 °C"}, "caveat": "Within rev-vdW-DF2's window, a long dose of the precursor by itself favours solid C. It might go on decomposing on that solid, which the model can't show, so a real window may end far lower.", "solids_within_a_cycle": "At 375 °C, in most or all of the last cycles, rev-vdW-DF2 favours solid C after Ir(MeCp)(cod), by 0.69 eV an atom. The model keeps such atoms on top, for another dose to remove, so a real film may be less pure, or that solid.", "self-limited growth, without the window's other conditions": {"rev-vdW-DF2": "375 to 400 °C", "r²SCAN+rVV10": "400 °C", "optB88-vdW": "none", "RPBE": "none"}}}